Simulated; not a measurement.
{"formula": "Zr5Ti7O24", "space_group": "Pc", "property": "point defect", "of": {"defect": "Ti vacancy", "site": ["Ti", "2a", 0.3534, 0.0835, 0.7489]}, "method": {"name": "HSE06 supercell at one k-point, with the atoms held where r²SCAN left them after a search in PBEsol, and corrected for its size", "program": "VASP 6.6.1, with our DFT code for the band gap and the permittivities, and pydefect 0.10.1 for the correction", "known_error": "This sort of defect wasn't checked systematically, but donors' levels deeper than 0.1 eV were 0.3 eV from measured ones on average, and anion vacancies' 0.5 eV."}, "notes": ["Only the nearest neighbours are listed, so longer bonds may be left out.", "The remaining notes are on the crystal's structure and ground state.", "In a wide-gap oxide of Ti, V, Nb, Ta, Mo or W, the gap in r²SCAN is typically 0 to 15% below the measured edge of absorption, by our tests."], "caution": "Some of these results are doubtful; see the notes after them.", "values": {"host_band_gap_eV": 4.84, "stable_charges": null, "transition_levels": [{"charges": "+4/+3", "above_valence_band_eV": 0.67, "below_conduction_band_eV": 4.17}, {"charges": "+3/+1", "above_valence_band_eV": null, "below_conduction_band_eV": null}, {"charges": "+1/0", "above_valence_band_eV": 1.52, "below_conduction_band_eV": 3.32}, {"charges": "0/-4", "above_valence_band_eV": 1.94, "below_conduction_band_eV": 2.89}]}, "structure": {"cell": {"a": 5.352, "b": 14.392, "c": 11.375, "beta": 118.16}, "sites": [["Zr", "2a", 0, 0.0793, 0], ["Zr", "2a", -0.0001, 0.2516, 0.466], ["Zr", "2a", 0.2874, 0.2568, 0.2207], ["Zr", "2a", 0.4994, 0.2549, 0.9707], ["Zr", "2a", 0.7786, 0.251, 0.7159], ["Ti", "2a", 0.2982, 0.4179, 0.6835], ["Ti", "2a", 0.3534, 0.0835, 0.7489], ["Ti", "2a", 0.4155, 0.4204, 0.4347], ["Ti", "2a", 0.4724, 0.0847, 0.4928], ["Ti", "2a", 0.8022, 0.4223, 0.1843], ["Ti", "2a", 0.8403, 0.0845, 0.2418], ["Ti", "2a", 0.9175, 0.419, 0.9337], ["O", "2a", 0.0141, 0.3302, 0.6259], ["O", "2a", 0.0565, 0.34, 0.328], ["O", "2a", 0.072, 0.0065, 0.1698], ["O", "2a", 0.0834, 0.3317, 0.8738], ["O", "2a", 0.0777, 0.0225, 0.4038], ["O", "2a", 0.1894, 0.4887, 0.5177], ["O", "2a", 0.1939, 0.1678, 0.8156], ["O", "2a", 0.198, 0.4902, 0.2686], ["O", "2a", 0.2263, 0.1692, 0.3536], ["O", "2a", 0.2847, 0.1814, 0.065], ["O", "2a", 0.3235, 0.1621, 0.6029], ["O", "2a", 0.4477, 0.3372, 0.5779], ["O", "2a", 0.5115, 0.3382, 0.1253], ["O", "2a", 0.5539, 0.3383, 0.8287], ["O", "2a", 0.5504, 0.0024, 0.6509], ["O", "2a", 0.5774, 0.0079, 0.909], ["O", "2a", 0.5922, 0.3347, 0.3775], ["O", "2a", 0.6928, 0.4904, 0.0182], ["O", "2a", 0.6956, 0.4869, 0.7674], ["O", "2a", 0.6945, 0.1738, 0.3105], ["O", "2a", 0.7139, 0.1636, 0.8478], ["O", "2a", 0.7669, 0.1699, 0.5606], ["O", "2a", 0.8276, 0.1657, 0.1039], ["O", "2a", 0.9457, 0.339, 0.0776]], "relaxed_in": "r²SCAN", "starting_structure": "a calculated one from the Materials Project"}, "ground_state": {"method": "r²SCAN", "program": "our DFT code", "energy_above_hull_meV_per_atom": 13, "magnetic_order": "none"}, "notes_on_the_results": {"notes": ["Charges from +4 to −4 were calculated, in a supercell of 144 atoms whose images lie 10.7 Å apart. There, at one mean-value k-point, away from Γ, VASP relaxed 98 defect structures with PBEsol, and then, with r²SCAN, the best at each charge that the defect held. A relaxation stops, often at its first step in the second functional, once it is predicted to gain under 4 meV more in the first or 8 meV in the second, and that gain is counted. One that runs out of steps may have up to 50 meV left. The size correction (after Kumagai and Oba) uses a static permittivity of 22 to 65 by axis. Of three sites it is on the one that is lowest at a charge of −4, by 0.25 and 0.35 eV in PBEsol. Its other charges were started only there, and on another site its levels may differ. Of the seven sites that Ti has, only three were calculated.", "VASP then ran HSE06 on nine of the defect's structures and on the perfect cell, with the atoms held. Those are the states that were stable in r²SCAN or might become so, and the hybrid hasn't tested any other charge. The valence-band top is the perfect cell's highest level, moved by r²SCAN's step from its k-point to the true top, and the gap of 4.8 eV is HSE06's by our DFT code.", "The study in r²SCAN has these doubts. The closed shell at a charge of +2 came out unstable beside a stable open one, from whose structure it wasn't started. So a lower form or spin of it may have been missed, and its energy and levels aren't settled. The hybrid ran only on its structures, so a level beside a charge of +2 isn't settled here either.", "As the Fermi level rises through the gap, the defect's charge seems to go from +4 to +3, then +1, then 0, then −4. (+4/+3) lies 0.67 eV above the valence-band top and 4.17 eV below the conduction-band bottom. (+3/+1) isn't settled, and came out 1.39 eV above the valence-band top and 3.45 eV below the conduction-band bottom. It takes more than one electron at once (negative U), and there the charge +2 lies 0.20 eV higher. (+1/0) lies 1.52 eV above the valence-band top and 3.32 eV below the conduction-band bottom. (0/−4) lies 1.94 eV above the valence-band top and 2.89 eV below the conduction-band bottom. It takes more than one electron at once (negative U), and there the charge −1 lies 0.31 eV higher, −2 lies 0.36 eV higher and −3 lies 0.50 eV higher.", "Counting from the valence-band top, the study from r²SCAN's energies, in the same gap, has (+4/+3) at 0.58 eV; (+3/+1) at 1.19 eV; (+1/0) at 1.53 eV; (0/−4) at 1.84 eV. Not all of that study's levels are settled.", "At a charge of −4, its 6 nearest O (at first 1.84 to 2.20 Å away) move by 0.1 to 0.4 Å outwards. At a charge of 0, one O atom nearby moves 2.0 Å, into the empty site, and then has 2 O at 1.43 to 1.49 Å. At a charge of +1, with one unpaired electron and 76% of the atoms' spin on two O, one O atom nearby moves 1.9 Å, into the empty site, and then has 2 O at 1.33 to 1.39 Å. At a charge of +3, with one unpaired electron and 89% of the atoms' spin on two O, one O atom nearby moves 1.6 Å, into the empty site, and then has 2 O at 1.44 Å, while one other O atom moves 1.4 Å, and 5 atoms have between them formed 3 O–O bonds of 1.35 to 1.45 Å. At a charge of +4, one O atom nearby moves 1.7 Å, and then has 2 O at 1.39 to 1.57 Å, while one other O atom moves 1.6 Å towards the site, and 6 atoms have between them formed 4 O–O bonds of 1.39 to 1.57 Å.", "At a charge of +1, HSE06 leaves a force of 1.7 eV/Å, net of any in the perfect cell, on an atom, so that state might gain up to some tenths of an eV by relaxing.", "At a charge of +3 at least one starting structure didn't settle, or rearranged the whole cell, and is left out. At a charge of −2 or above, the vacancy's holes can bond the anions around it in many ways. So further starting structures brought those anions together, or moved one towards the empty site. The most promising new structures, if any, were also relaxed in r²SCAN, and count where it finds them clearly lower. A still lower one isn't ruled out.", "In the study in r²SCAN, the last hole at a charge of +4 is bound hardly more deeply, if at all, than one that traps itself in the perfect crystal, which gains 0.58 eV with its self-interaction avoided. So it may belong or pass to the host, and that charge may not be stable. In such a compound of Ti, HSE06's gap may be too wide as well as too narrow, and the levels' depths err with it."]}, "run_times": {"this_property": ["Our DFT code, r²SCAN single point (72 atoms, 20 k-points): 83 s on 4 vCPUs (Intel Xeon 6975P-C).", "Our DFT code, HSE06 single point with band energies (72 atoms, 8 k-points, bands at 3 k-points): 11 min on 32 vCPUs (Intel Xeon).", "Our DFT code, r²SCAN single point with band energies (72 atoms, 24 k-points, bands at 4 k-points): 99 s on 4 vCPUs (AMD EPYC 9R45).", "Our DFT code, r²SCAN DFPT Γ-point phonons, permittivity and Born charges with their ground state (72 atoms, 20 k-points, further k-points of its own for the field's response): 17 min on 16 vCPUs (AMD EPYC).", "pydefect, finite-size charge corrections, 100 runs: 2 to 5 s each on 4 vCPUs, summing to 4.8 min.", "Its runs, timed or not, include those on the perfect crystal, and the semilocal search for the defect's structures."]}}